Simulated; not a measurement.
{"series": "Core levels of the products of the adsorption of Hacac on bare Al₂O₃", "what_changes": "its form and face", "about": "These values are gathered from the members' own records, and the series may have further members that aren't given here. A pair of members is compared in the methods that have both. The methods disagree on it if two put it in opposite orders, each by more than any stated margin, and it's otherwise too close to tell if one is within that margin. Signs are counted likewise. A percentage is null where the mean size is within the margin. Agreement between methods doesn't show that they're right.", "quantities": [{"quantity": "O 1s binding energy from the clean face's vacuum level, in eV", "methods_and_checks": ["Plane-wave PAW DFT in VASP 6.6.1, as the difference of total energies with and without a core hole, corrected on a surface for the hole's periodic images. Each functional takes the same structure, which r²SCAN+rVV10 in our DFT code relaxed, mostly from a learned potential's proposal. Each element's binding energies are tied to one measured line, so the functionals' agreement on their size shows little, and it's their changes between members that test them. The runs have a frozen core, and on our test molecules r²SCAN's 2p shifts of Al, Si, P and S were on average 6 to 7% larger than all-electron PySCF's, by up to 0.6 eV, and some metals' were off by as large a share or more. A small shift whose initial- and final-state parts nearly cancel can be off by a larger one. A member with unlike atoms of an element gives the sort that its note names. Unless the quantity names an element, that atom can be of another element from one member to the next, as the one that binds comes first. Outside metals each face has its own zero, its vacuum level, so a change of binding energy between faces includes that of their potentials, and spectra wouldn't show it as it stands. Members can differ in their site and coverage, and their own records have the known errors."], "members": [{"member": "bare α-Al₂O₃(0001)", "note": "1s of O in C5H7O2, bonded to C, and to Al of the surface", "r²SCAN": 537.42, "HSE06": 537.37, "PBEsol": 537.48}, {"member": "bare α-Al₂O₃(1-102)", "note": "1s of O in C5H7O2, bonded to C, and to Al of the surface", "r²SCAN": 536.99, "HSE06": 536.91, "PBEsol": 537.05}, {"member": "bare amorphous Al₂O₃", "note": "1s of O in C5H7O2, bonded to C, and to Al of the surface", "r²SCAN": 538.27, "HSE06": 538.24, "PBEsol": 538.26}], "agreement": {"margin": 0.1, "all methods": {"on_each_member's_sign": {"agree": 3, "disagree": 0}, "on_each_pair's_order": {"agree": 3, "disagree": 0}}, "HSE06 against r²SCAN": {"on_each_member's_sign": {"agree": 3, "disagree": 0}, "on_each_pair's_order": {"agree": 3, "disagree": 0}, "mean_difference": -0.0533, "mean_absolute_difference_as_percent_of_the_mean_size": 0.0, "mean_absolute_difference_in_changes_between_members_as_percent_of_their_mean_size": 3.9}, "PBEsol against r²SCAN": {"on_each_member's_sign": {"agree": 3, "disagree": 0}, "on_each_pair's_order": {"agree": 3, "disagree": 0}, "mean_difference": 0.0367, "mean_absolute_difference_as_percent_of_the_mean_size": 0.0, "mean_absolute_difference_in_changes_between_members_as_percent_of_their_mean_size": 5.5}}}, {"quantity": "shift from free Hacac's O bonded to C, in eV", "methods_and_checks": ["Plane-wave PAW DFT in VASP 6.6.1, as the difference of total energies with and without a core hole, corrected on a surface for the hole's periodic images. Each functional takes the same structure, which r²SCAN+rVV10 in our DFT code relaxed, mostly from a learned potential's proposal. Each element's binding energies are tied to one measured line, so the functionals' agreement on their size shows little, and it's their changes between members that test them. The runs have a frozen core, and on our test molecules r²SCAN's 2p shifts of Al, Si, P and S were on average 6 to 7% larger than all-electron PySCF's, by up to 0.6 eV, and some metals' were off by as large a share or more. A small shift whose initial- and final-state parts nearly cancel can be off by a larger one. A member with unlike atoms of an element gives the sort that its note names. Unless the quantity names an element, that atom can be of another element from one member to the next, as the one that binds comes first. Outside metals each face has its own zero, its vacuum level, so a change of binding energy between faces includes that of their potentials, and spectra wouldn't show it as it stands. Members can differ in their site and coverage, and their own records have the known errors."], "members": [{"member": "bare α-Al₂O₃(0001)", "note": "1s of O in C5H7O2, bonded to C, and to Al of the surface; counted from free Hacac's O bonded to C", "r²SCAN": 0.21, "HSE06": 0.19, "PBEsol": 0.16}, {"member": "bare α-Al₂O₃(1-102)", "note": "1s of O in C5H7O2, bonded to C, and to Al of the surface; counted from free Hacac's O bonded to C", "r²SCAN": -0.22, "HSE06": -0.28, "PBEsol": -0.28}, {"member": "bare amorphous Al₂O₃", "note": "1s of O in C5H7O2, bonded to C, and to Al of the surface; counted from free Hacac's O bonded to C", "r²SCAN": 1.06, "HSE06": 1.05, "PBEsol": 0.93}], "agreement": {"margin": 0.1, "all methods": {"on_each_member's_sign": {"agree": 3, "disagree": 0}, "on_each_pair's_order": {"agree": 3, "disagree": 0}}, "HSE06 against r²SCAN": {"on_each_member's_sign": {"agree": 3, "disagree": 0}, "on_each_pair's_order": {"agree": 3, "disagree": 0}, "mean_difference": -0.03, "mean_absolute_difference_as_percent_of_the_mean_size": 6.0, "mean_absolute_difference_in_changes_between_members_as_percent_of_their_mean_size": 3.9}, "PBEsol against r²SCAN": {"on_each_member's_sign": {"agree": 3, "disagree": 0}, "on_each_pair's_order": {"agree": 3, "disagree": 0}, "mean_difference": -0.08, "mean_absolute_difference_as_percent_of_the_mean_size": 16.1, "mean_absolute_difference_in_changes_between_members_as_percent_of_their_mean_size": 6.2}}}, {"quantity": "C 1s binding energy from the clean face's vacuum level, in eV", "methods_and_checks": ["Plane-wave PAW DFT in VASP 6.6.1, as the difference of total energies with and without a core hole, corrected on a surface for the hole's periodic images. Each functional takes the same structure, which r²SCAN+rVV10 in our DFT code relaxed, mostly from a learned potential's proposal. Each element's binding energies are tied to one measured line, so the functionals' agreement on their size shows little, and it's their changes between members that test them. The runs have a frozen core, and on our test molecules r²SCAN's 2p shifts of Al, Si, P and S were on average 6 to 7% larger than all-electron PySCF's, by up to 0.6 eV, and some metals' were off by as large a share or more. A small shift whose initial- and final-state parts nearly cancel can be off by a larger one. A member with unlike atoms of an element gives the sort that its note names. Unless the quantity names an element, that atom can be of another element from one member to the next, as the one that binds comes first. Outside metals each face has its own zero, its vacuum level, so a change of binding energy between faces includes that of their potentials, and spectra wouldn't show it as it stands. Members can differ in their site and coverage, and their own records have the known errors."], "members": [{"member": "bare α-Al₂O₃(0001)", "note": "1s of C in C5H7O2, bonded to O and 2 C; its own record has a doubt. Its energy was slow to settle, probably as electrons drifted into a level that the hole pulls down, so every functional's value may include some or all of that transfer. Its values, but for PBEsol's, are from a second start, which stops sooner, with less transfer of electrons, and where a transfer is real the first may be the better.", "HSE06": 292.77, "PBEsol": 292.42}, {"member": "bare α-Al₂O₃(1-102)", "note": "1s of C in C5H7O2, bonded to O and 2 C; its own record has a doubt. Its energy was slow to settle, probably as electrons drifted into a level that the hole pulls down, so every functional's value may include some or all of that transfer.", "HSE06": 292.47, "PBEsol": 292.24}, {"member": "bare amorphous Al₂O₃", "note": "1s of C in C5H7O2, bonded to O and 2 C; its own record has a doubt. Its energy was slow to settle, probably as electrons drifted into a level that the hole pulls down, so every functional's value may include some or all of that transfer. Its values, but for PBEsol's, are from a second start, which stops sooner, with less transfer of electrons, and where a transfer is real the first may be the better.", "HSE06": 293.56, "PBEsol": 293.2}]}, {"quantity": "shift from free Hacac's C bonded to O and 2 C, in eV", "methods_and_checks": ["Plane-wave PAW DFT in VASP 6.6.1, as the difference of total energies with and without a core hole, corrected on a surface for the hole's periodic images. Each functional takes the same structure, which r²SCAN+rVV10 in our DFT code relaxed, mostly from a learned potential's proposal. Each element's binding energies are tied to one measured line, so the functionals' agreement on their size shows little, and it's their changes between members that test them. The runs have a frozen core, and on our test molecules r²SCAN's 2p shifts of Al, Si, P and S were on average 6 to 7% larger than all-electron PySCF's, by up to 0.6 eV, and some metals' were off by as large a share or more. A small shift whose initial- and final-state parts nearly cancel can be off by a larger one. A member with unlike atoms of an element gives the sort that its note names. Unless the quantity names an element, that atom can be of another element from one member to the next, as the one that binds comes first. Outside metals each face has its own zero, its vacuum level, so a change of binding energy between faces includes that of their potentials, and spectra wouldn't show it as it stands. Members can differ in their site and coverage, and their own records have the known errors."], "members": [{"member": "bare α-Al₂O₃(0001)", "note": "1s of C in C5H7O2, bonded to O and 2 C; counted from free Hacac's C bonded to O and 2 C (the mean of 2 such atoms, at 292.87 eV in r²SCAN); its own record has a doubt. Its energy was slow to settle, probably as electrons drifted into a level that the hole pulls down, so every functional's value may include some or all of that transfer. Its values, but for PBEsol's, are from a second start, which stops sooner, with less transfer of electrons, and where a transfer is real the first may be the better.", "HSE06": -0.28, "PBEsol": -0.43}, {"member": "bare α-Al₂O₃(1-102)", "note": "1s of C in C5H7O2, bonded to O and 2 C; counted from free Hacac's C bonded to O and 2 C (the mean of 2 such atoms, at 292.87 eV in r²SCAN); its own record has a doubt. Its energy was slow to settle, probably as electrons drifted into a level that the hole pulls down, so every functional's value may include some or all of that transfer.", "HSE06": -0.58, "PBEsol": -0.61}, {"member": "bare amorphous Al₂O₃", "note": "1s of C in C5H7O2, bonded to O and 2 C; counted from free Hacac's C bonded to O and 2 C (the mean of 2 such atoms, at 292.87 eV in r²SCAN); its own record has a doubt. Its energy was slow to settle, probably as electrons drifted into a level that the hole pulls down, so every functional's value may include some or all of that transfer. Its values, but for PBEsol's, are from a second start, which stops sooner, with less transfer of electrons, and where a transfer is real the first may be the better.", "HSE06": 0.52}]}, {"quantity": "shift from free Hacac's C bonded to 3 H and C, in eV", "methods_and_checks": ["Plane-wave PAW DFT in VASP 6.6.1, as the difference of total energies with and without a core hole, corrected on a surface for the hole's periodic images. Each functional takes the same structure, which r²SCAN+rVV10 in our DFT code relaxed, mostly from a learned potential's proposal. Each element's binding energies are tied to one measured line, so the functionals' agreement on their size shows little, and it's their changes between members that test them. The runs have a frozen core, and on our test molecules r²SCAN's 2p shifts of Al, Si, P and S were on average 6 to 7% larger than all-electron PySCF's, by up to 0.6 eV, and some metals' were off by as large a share or more. A small shift whose initial- and final-state parts nearly cancel can be off by a larger one. A member with unlike atoms of an element gives the sort that its note names. Unless the quantity names an element, that atom can be of another element from one member to the next, as the one that binds comes first. Outside metals each face has its own zero, its vacuum level, so a change of binding energy between faces includes that of their potentials, and spectra wouldn't show it as it stands. Members can differ in their site and coverage, and their own records have the known errors."], "members": [{"member": "bare α-Al₂O₃(0001)", "note": "1s of C in C5H7O2, bonded to 3 H and C; counted from free Hacac's C bonded to 3 H and C (the mean of 2 such atoms, at 291.05 eV in r²SCAN, which lie from 290.88 to 291.21)", "r²SCAN": -0.68, "HSE06": -0.69, "PBEsol": -0.72}, {"member": "bare α-Al₂O₃(1-102)", "note": "1s of C in C5H7O2, bonded to 3 H and C; counted from free Hacac's C bonded to 3 H and C (the mean of 2 such atoms, at 291.05 eV in r²SCAN, which lie from 290.88 to 291.21)", "r²SCAN": -0.62, "HSE06": -0.64, "PBEsol": -0.66}, {"member": "bare amorphous Al₂O₃", "note": "1s of C in C5H7O2, bonded to 3 H and C; counted from free Hacac's C bonded to 3 H and C (the mean of 2 such atoms, at 291.05 eV in r²SCAN, which lie from 290.88 to 291.21)", "r²SCAN": 0.21, "HSE06": 0.24, "PBEsol": 0.12}], "agreement": {"margin": 0.1, "all methods": {"on_each_member's_sign": {"agree": 3, "disagree": 0}, "on_each_pair's_order": {"agree": 2, "disagree": 0, "too_close_to_tell": 1}}, "HSE06 against r²SCAN": {"on_each_member's_sign": {"agree": 3, "disagree": 0}, "on_each_pair's_order": {"agree": 2, "disagree": 0, "too_close_to_tell": 1}, "mean_difference": 0.0, "mean_absolute_difference_as_percent_of_the_mean_size": 4.0, "mean_absolute_difference_in_changes_between_members_as_percent_of_their_mean_size": 5.6}, "PBEsol against r²SCAN": {"on_each_member's_sign": {"agree": 3, "disagree": 0}, "on_each_pair's_order": {"agree": 2, "disagree": 0, "too_close_to_tell": 1}, "mean_difference": -0.0567, "mean_absolute_difference_as_percent_of_the_mean_size": 11.3, "mean_absolute_difference_in_changes_between_members_as_percent_of_their_mean_size": 5.6}}}, {"quantity": "shift from free Hacac's C bonded to H and 2 C, in eV", "methods_and_checks": ["Plane-wave PAW DFT in VASP 6.6.1, as the difference of total energies with and without a core hole, corrected on a surface for the hole's periodic images. Each functional takes the same structure, which r²SCAN+rVV10 in our DFT code relaxed, mostly from a learned potential's proposal. Each element's binding energies are tied to one measured line, so the functionals' agreement on their size shows little, and it's their changes between members that test them. The runs have a frozen core, and on our test molecules r²SCAN's 2p shifts of Al, Si, P and S were on average 6 to 7% larger than all-electron PySCF's, by up to 0.6 eV, and some metals' were off by as large a share or more. A small shift whose initial- and final-state parts nearly cancel can be off by a larger one. A member with unlike atoms of an element gives the sort that its note names. Unless the quantity names an element, that atom can be of another element from one member to the next, as the one that binds comes first. Outside metals each face has its own zero, its vacuum level, so a change of binding energy between faces includes that of their potentials, and spectra wouldn't show it as it stands. Members can differ in their site and coverage, and their own records have the known errors."], "members": [{"member": "bare α-Al₂O₃(0001)", "note": "1s of C in C5H7O2, bonded to H and 2 C; counted from free Hacac's C bonded to H and 2 C", "r²SCAN": -0.32, "HSE06": -0.32, "PBEsol": -0.35}, {"member": "bare α-Al₂O₃(1-102)", "note": "1s of C in C5H7O2, bonded to H and 2 C; counted from free Hacac's C bonded to H and 2 C", "r²SCAN": -0.56, "PBEsol": -0.58}, {"member": "bare amorphous Al₂O₃", "note": "1s of C in C5H7O2, bonded to H and 2 C; counted from free Hacac's C bonded to H and 2 C", "r²SCAN": 0.41, "HSE06": 0.43, "PBEsol": 0.32}]}, {"quantity": "shift from the substrate's own line, of a surface atom that the species has changed, in eV", "methods_and_checks": ["Plane-wave PAW DFT in VASP 6.6.1, as the difference of total energies with and without a core hole, corrected on a surface for the hole's periodic images. Each functional takes the same structure, which r²SCAN+rVV10 in our DFT code relaxed, mostly from a learned potential's proposal. Each element's binding energies are tied to one measured line, so the functionals' agreement on their size shows little, and it's their changes between members that test them. The runs have a frozen core, and on our test molecules r²SCAN's 2p shifts of Al, Si, P and S were on average 6 to 7% larger than all-electron PySCF's, by up to 0.6 eV, and some metals' were off by as large a share or more. A small shift whose initial- and final-state parts nearly cancel can be off by a larger one. A member with unlike atoms of an element gives the sort that its note names. Unless the quantity names an element, that atom can be of another element from one member to the next, as the one that binds comes first. Outside metals each face has its own zero, its vacuum level, so a change of binding energy between faces includes that of their potentials, and spectra wouldn't show it as it stands. Members can differ in their site and coverage, and their own records have the known errors."], "members": [{"member": "bare α-Al₂O₃(0001)", "note": "2p3/2 of surface Al bonded to 3 O, and to O of the species; the mean of 1 at -0.09 and 1 at 0.49 in r²SCAN", "r²SCAN": 0.2, "HSE06": 0.26, "PBEsol": 0.29}, {"member": "bare α-Al₂O₃(1-102)", "note": "2p3/2 of surface Al bonded to 5 O, and to O of the species; the mean of 1 at -0.09 and 1 at 0.31 in r²SCAN", "r²SCAN": 0.11, "HSE06": 0.15, "PBEsol": 0.12}, {"member": "bare amorphous Al₂O₃", "note": "2p3/2 of surface Al bonded to 3 O, and to 2 O of the species", "r²SCAN": -0.02, "HSE06": -0.02, "PBEsol": -0.02}], "agreement": {"margin": 0.1, "all methods": {"on_each_member's_sign": {"agree": 2, "disagree": 0, "too_close_to_tell": 1}, "on_each_pair's_order": {"agree": 2, "disagree": 0, "too_close_to_tell": 1}}, "HSE06 against r²SCAN": {"on_each_member's_sign": {"agree": 2, "disagree": 0, "too_close_to_tell": 1}, "on_each_pair's_order": {"agree": 2, "disagree": 0, "too_close_to_tell": 1}, "mean_difference": 0.0333, "mean_absolute_difference_as_percent_of_the_mean_size": 30.3, "mean_absolute_difference_in_changes_between_members_as_percent_of_their_mean_size": 27.3}, "PBEsol against r²SCAN": {"on_each_member's_sign": {"agree": 2, "disagree": 0, "too_close_to_tell": 1}, "on_each_pair's_order": {"agree": 2, "disagree": 0, "too_close_to_tell": 1}, "mean_difference": 0.0333, "mean_absolute_difference_as_percent_of_the_mean_size": 30.3, "mean_absolute_difference_in_changes_between_members_as_percent_of_their_mean_size": 40.9}}}]}